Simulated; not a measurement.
{"material": "amorphous Hf₇₀Ta₁₆Si₁₄ oxide", "family": "amorphous high-κ oxides", "design": {"base": "Hf", "second": "Si", "second_percent": 14, "third": "Ta", "third_percent": 16, "fourth": null, "fourth_percent": 0, "nitrogen": 0}, "nominal_atomic_percent": {"Hf": 22.73, "O": 67.53, "Si": 4.55, "Ta": 5.19}, "method": "One cell of this glass, which learned potentials quenched from the melt and DFT then relaxed. One cell's values scatter about the glass's. Springs kept the hot anions from pairing. So fast a quench leaves more disorder than a real glass has, and the composition may really crystallise or unmix. VASP then calculated the cells in r²SCAN+rVV10 at one k-point, without spin. A learned potential proposes how the ions follow a strain or a field, and directions in which it slides are pinned. That can leave one cell's modulus a fifth too high. The moduli are Voigt's averages, an upper bound. Neighbours are counted within 1.32 times the cation's usual distance to its three nearest anions, and their means are over the cations. The mean bond length averages each kind of bond's median. The formation energy is from the elements' crystals and molecules, with no correction. The electrons' responses are plain r²SCAN's. The spectrum is of independent electrons on a finer mesh, with the empty bands raised by HSE06's shift. Tauc's line is fitted where α is 30,000 to 200,000 per cm, and no gap is given where it ends well below the cells' lowest transitions. The index is at 633 nm, from ε∞ in a finite field, with that spectrum's dispersion.", "check_against_measurements": {"summary": "Against measurements on dense films and bulk glasses of oxides and oxynitrides, this method's mean error, and its root-mean-square error in a change, were: density 1% low and 5% (45 cases); Young's modulus 18% low and 21% (29 cases); index 1% high and 3% (34 cases); dielectric constant κ 3% low and 37% (76 cases); Tauc gap 13% low and 23% (31 cases, and 1 with no value). Over amorphous materials of all sorts, they were 1% high and 2% for 50 bond lengths, and 1% high and 13% for 53 coordination numbers. No formation energy or thermal conductivity was compared.", "properties": {"density": {"bar": "met", "least_change_taken_as_resolved": "12%"}, "Young's modulus": {"bar": "missed, with an error in a change of 21% (23% among films), against a bar of 11% and 64% for predicting no change", "least_change_taken_as_resolved": "26%"}, "refractive index": {"bar": "missed, with an error in a change of 4.1% among films, against a bar of 3.5% and 19% for predicting no change", "least_change_taken_as_resolved": "7%"}, "dielectric constant κ": {"bar": "missed, with an error in a change of 37% (45% among films), against a bar of 15% and 90% for predicting no change", "least_change_taken_as_resolved": "57%"}, "Tauc gap": {"bar": "missed, with an error in a change of 23%, against a bar of 9% and 39% for predicting no change", "least_change_taken_as_resolved": "26%"}, "mean bond length": {"bar": "missed, with an error in a change of 2.7% among films, against a bar of 2% and 22% for predicting no change", "least_change_taken_as_resolved": "4%"}, "mean coordination number": {"bar": "missed, with an error in a change of 13% (15% among films), against a bar of 10% and 69% for predicting no change", "least_change_taken_as_resolved": "17%"}}}, "atoms_in_the_cell": {"Hf": 22, "O": 69, "Si": 5, "Ta": 6}, "density_g_per_cm3": 8.143, "youngs_modulus_gpa": 134.455, "mean_coordination": 5.97, "mean_bond_length_angstrom": 2.038, "formation_energy_ev_per_atom": -3.473, "bulk_modulus_gpa": 104.98, "shear_modulus_gpa": 52.255, "failures": [], "structure_from_the_learned_potential": {"cubic_cell_side_angstrom": 10.857, "positions_angstrom": {"Hf": [[4.214, 9.553, 8.374], [0.964, 7.475, 10.695], [2.072, 3.105, 6.254], [2.22, 1.155, 9.435], [6.603, 4.33, 2.512], [0.619, 7.504, 3.731], [2.132, 3.825, 3.297], [10.552, 9.751, 8.943], [10.621, 5.603, 6.188], [7.373, 1.206, 3.787], [3.848, 6.379, 2.167], [4.355, 8.65, 4.832], [7.876, 8.254, 6.144], [2.02, 0.229, 3.731], [5.495, 6.302, 8.381], [7.006, 0.619, 7.622], [7.371, 9.068, 9.983], [1.608, 9.052, 6.52], [8.687, 7.048, 1.312], [9.913, 10.365, 5.063], [9.721, 4.225, 3.549], [10.166, 10.063, 1.745]], "O": [[1.674, 5.568, 10.143], [4.898, 5.694, 6.626], [4.131, 6.6, 4.247], [1.067, 8.166, 8.819], [5.952, 9.127, 0.739], [7.466, 7.905, 2.636], [4.737, 8.508, 2.694], [1.57, 2.019, 0.253], [2.573, 10.042, 2.044], [5.708, 5.97, 1.795], [5.766, 2.305, 2.918], [5.955, 4.706, 4.357], [10.598, 7.75, 1.79], [8.605, 9.285, 0.714], [0.265, 3.427, 2.161], [8.492, 5.206, 2.131], [4.706, 4.759, 9.366], [4.729, 0.402, 1.341], [1.735, 2.138, 4.539], [4.566, 7.834, 9.253], [9.961, 6.494, 10.471], [3.373, 4.243, 4.958], [8.559, 0.03, 9.199], [10.452, 3.365, 9.834], [4.221, 2.177, 10.313], [0.546, 0.848, 2.38], [0.709, 4.334, 4.758], [10.199, 5.254, 8.238], [3.38, 10.323, 10.154], [2.914, 1.978, 2.544], [0.433, 9.536, 0.042], [8.949, 0.029, 3.21], [9.821, 1.359, 0.642], [0.147, 2.706, 6.891], [1.068, 10.752, 5.485], [10.511, 9.575, 6.985], [7.653, 2.608, 10.067], [3.698, 1.923, 6.41], [1.564, 4.985, 7.181], [8.915, 6.646, 6.86], [2.192, 2.913, 8.48], [1.836, 6.062, 2.905], [0.776, 7.285, 5.822], [6.262, 1.412, 5.508], [9.285, 8.51, 4.791], [5.177, 10.587, 6.836], [2.94, 7.692, 0.779], [3.665, 4.32, 2.036], [6.459, 10.363, 3.178], [8.18, 2.981, 3.175], [9.151, 4.033, 5.619], [6.061, 10.317, 9.055], [2.322, 8.73, 4.479], [3.996, 10.824, 4.598], [5.911, 3.47, 0.772], [0.295, 9.574, 3.451], [7.502, 7.054, 10.517], [9.089, 8.396, 8.994], [5.9, 2.237, 8.125], [2.382, 10.499, 7.939], [6.994, 7.721, 8.088], [0.221, 0.869, 9.093], [7.244, 5.156, 8.785], [3.594, 8.457, 6.736], [6.175, 8.104, 5.275], [9.992, 6.124, 4.124], [8.03, 10.252, 6.357], [8.632, 2.126, 7.659], [9.177, 1.49, 5.213]], "Si": [[9.5, 2.602, 6.347], [6.347, 8.995, 2.362], [4.713, 0.892, 5.764], [4.655, 5.281, 5.098], [0.352, 2.011, 1.293]], "Ta": [[3.883, 9.513, 0.941], [0.971, 4.396, 8.944], [8.673, 6.433, 8.861], [9.281, 1.888, 9.643], [5.73, 3.25, 9.674], [4.466, 2.206, 1.504]]}}, "structure_relaxed_by_dft": {"cubic_cell_side_angstrom": 10.846, "positions_angstrom": {"Hf": [[4.213, 9.557, 8.368], [0.98, 7.47, 10.694], [2.071, 3.105, 6.247], [2.222, 1.152, 9.415], [6.607, 4.339, 2.502], [0.629, 7.5, 3.735], [2.132, 3.808, 3.293], [10.518, 9.739, 8.95], [10.608, 5.596, 6.177], [7.372, 1.212, 3.78], [3.841, 6.378, 2.156], [4.354, 8.64, 4.832], [7.872, 8.241, 6.148], [2.027, 0.217, 3.731], [5.46, 6.302, 8.392], [6.996, 0.634, 7.608], [7.345, 9.048, 9.96], [1.603, 9.03, 6.537], [8.684, 7.049, 1.293], [9.902, 10.352, 5.069], [9.715, 4.221, 3.543], [10.157, 10.045, 1.75]], "O": [[1.661, 5.557, 10.162], [4.899, 5.7, 6.621], [4.134, 6.599, 4.238], [1.079, 8.161, 8.809], [5.963, 9.136, 0.746], [7.476, 7.906, 2.629], [4.73, 8.502, 2.689], [1.57, 2.013, 0.244], [2.577, 10.022, 2.049], [5.707, 5.983, 1.795], [5.773, 2.298, 2.895], [5.95, 4.694, 4.348], [10.599, 7.738, 1.793], [8.623, 9.247, 0.678], [0.268, 3.409, 2.161], [8.484, 5.219, 2.148], [4.643, 4.776, 9.363], [4.713, 0.411, 1.327], [1.746, 2.121, 4.544], [4.59, 7.863, 9.293], [9.942, 6.501, 10.454], [3.364, 4.246, 4.952], [8.553, 0.013, 9.191], [10.434, 3.358, 9.823], [4.222, 2.198, 10.3], [0.559, 0.828, 2.379], [0.703, 4.304, 4.75], [10.186, 5.248, 8.236], [3.373, 10.324, 10.136], [2.907, 1.972, 2.539], [0.438, 9.523, 0.038], [8.94, 0.023, 3.199], [9.815, 1.336, 0.648], [0.14, 2.724, 6.891], [1.06, 10.73, 5.49], [10.494, 9.561, 6.99], [7.635, 2.579, 10.051], [3.7, 1.928, 6.406], [1.554, 4.986, 7.171], [8.895, 6.621, 6.858], [2.19, 2.907, 8.46], [1.84, 6.041, 2.9], [0.771, 7.283, 5.825], [6.266, 1.419, 5.501], [9.283, 8.491, 4.798], [5.174, 10.585, 6.825], [2.929, 7.687, 0.768], [3.677, 4.304, 2.031], [6.437, 10.354, 3.2], [8.187, 2.972, 3.149], [9.129, 4.035, 5.609], [6.056, 10.32, 9.038], [2.325, 8.717, 4.478], [3.993, 10.816, 4.591], [5.92, 3.499, 0.754], [0.295, 9.56, 3.46], [7.476, 7.035, 10.498], [9.065, 8.362, 8.966], [5.888, 2.255, 8.108], [2.38, 10.498, 7.922], [6.968, 7.71, 8.075], [0.216, 0.863, 9.08], [7.191, 5.123, 8.798], [3.604, 8.449, 6.741], [6.18, 8.094, 5.253], [10.004, 6.116, 4.135], [8.021, 10.246, 6.35], [8.62, 2.12, 7.654], [9.165, 1.49, 5.205]], "Si": [[9.482, 2.607, 6.342], [6.342, 8.985, 2.374], [4.712, 0.9, 5.75], [4.651, 5.278, 5.093], [0.358, 1.997, 1.296]], "Ta": [[3.898, 9.52, 0.935], [0.974, 4.388, 8.938], [8.656, 6.409, 8.852], [9.274, 1.871, 9.638], [5.74, 3.293, 9.646], [4.454, 2.237, 1.491]]}}, "run_times": ["melt and quench on the learned potential PET-MAD-S 1.6 (with VASP's single points, to correct its pressure), 6 runs (98 to 102 atoms): 5,696 to 6,839 s each on 4 vCPUs (AMD EPYC).", "r²SCAN+rVV10 relaxation in VASP, 6 runs (98 to 102 atoms): 456 to 976 s each on 16 vCPUs (AMD EPYC).", "r²SCAN response to a field in VASP, 4 runs (98 to 102 atoms): 1,357 to 2,882 s each on 16 vCPUs (AMD EPYC, Intel Xeon).", "r²SCAN+rVV10 force constants in VASP, 4 runs (98 to 102 atoms): 730 to 1,311 s each on 16 vCPUs (AMD EPYC).", "r²SCAN+rVV10 elastic constants in VASP, 6 runs (98 to 102 atoms): 791 to 1,374 s each on 16 vCPUs (AMD EPYC, Intel Xeon).", "HSE06 levels in VASP, 4 runs (98 to 102 atoms): 149 to 263 s each on 16 vCPUs (AMD EPYC, Intel Xeon).", "r²SCAN optical spectrum in VASP, 4 runs (98 to 102 atoms): 424 to 789 s each on 16 vCPUs (AMD EPYC, Intel Xeon)."]}